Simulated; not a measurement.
{"formula": "LaZr4Zn5", "space_group": "P4/mmm", "property": "orbital make-up of the electronic states", "method": {"name": "r²SCAN, with Löwdin's projections of the states", "program": "our DFT code", "known_error": "In our tests on 61 crystals, our DFT code and VASP agreed within 0.05 eV on a centre and 1 point on a share nine times in ten, but another choice of orbitals often changes a share by 10 to 60% of itself, and typically moves a centre by 0.1 eV, or by 0.3 for an early metal's d and 0.7 for a metal's p."}, "notes": ["Our DFT code projects the states on free atoms' orbitals, made orthogonal by Löwdin's method, and our own script averages over energy, so counts and shares are approximate.", "A shell's centre is the mean energy of the middle 80% of its filled states, over all its element's atoms, and its marks are the means around their 10% and 90% points. Its count includes its share of the bonds, so a formally empty shell has one too.", "In our tests against measurement (in arXiv:1505.05245 and arXiv:2007.11150), r²SCAN put the d states of Zn and Cd 1.6 to 3.2 eV too high.", "Energies are from the Fermi level, and states are counted down to −12 eV, or −17 for La 5d, Zr 4d and Zn 3d. A shell may have gaps between its marks, so its centre is a mean and needn't be a level. Weight in a distant band can pull a mark far out, and the centre too.", "Densities of states are of both spins, and are converged to about 5%, except beside narrow peaks and in dips. Those at the Fermi level are averaged over about 0.1 eV, so beside a steep edge they take in its tail.", "The rest of the states lies in shells that aren't named, such as most elements' outer s, or in no orbital, as between the atoms. Most metals' empty p shells aren't projected on, so their neighbours' counts and shares take in part of that weight.", "The d shell of La is wide enough to take in part of the neighbours' states, so its weight in the filled states and at the Fermi level can be too high.", "The f shell of La is empty in the free atom, so its count is mixed in from other states, and its weight in the filled states and at the Fermi level depends much on the projection."], "caution": "The crystal's structure or ground state is in some doubt; see the notes after the results.", "structure": {"cell": {"a": 3.379, "c": 17.258}, "sites": [["La", "1a", 0, 0, 0], ["Zr", "2g", 0, 0, 0.2154], ["Zr", "2g", 0, 0, 0.4053], ["Zn", "1d", 0.5, 0.5, 0.5], ["Zn", "2h", 0.5, 0.5, 0.1278], ["Zn", "2h", 0.5, 0.5, 0.3109]], "relaxed_in": "r²SCAN", "starting_structure": "a calculated one from the Alexandria database"}, "values": {"filled_shells": {"La 5d": {"electrons_per_atom": 2.7, "centre_eV": -1.64, "lower_mark_eV": -4.9, "upper_mark_eV": -0.2}, "La 4f": {"electrons_per_atom": 0.2, "centre_eV": -0.98, "lower_mark_eV": -3.8, "upper_mark_eV": -0.1}, "Zr 4d": {"electrons_per_atom": 3.5, "centre_eV": -1.66, "lower_mark_eV": -4.9, "upper_mark_eV": -0.3}, "Zn 3d": {"electrons_per_atom": 9.9, "centre_eV": -7.24, "lower_mark_eV": -7.4, "upper_mark_eV": -7.1}}, "states_at_the_fermi_level_per_eV_per_atom": 0.47, "mean_states_per_eV_per_atom_in_ranges_from_the_fermi_level": {"−1.5 to 0 eV": 0.8, "−0.3 to 0 eV": 0.7, "0 to 0.3 eV": 0.4, "0 to 1.5 eV": 0.73}, "shares_at_the_fermi_level_percent": {"Zr 4d": 48, "La 5d": 29, "La 4f": 3, "Zn 3d": 1, "the rest": 18}, "states_at_the_fermi_level_per_eV_per_atom_of_its_element": {"La 5d": 1.37, "La 4f": 0.15, "Zr 4d": 0.56, "Zn 3d": 0.01}}, "ground_state": {"method": "r²SCAN", "program": "our DFT code", "energy_above_hull_meV_per_atom": 28, "magnetic_order": "ferromagnetic", "kind_of_order_is_decided_in_this_method": false}, "notes_on_the_results": {"notes": ["Within 1.5 eV of the Fermi level the density of states, per eV and atom and averaged over about 0.1 eV, is highest (1.03) at +0.80 eV. Within 1.5 eV of the Fermi level it is lowest (0.41) at +0.15 eV.", "The remaining notes are on the crystal's structure and ground state.", "The magnetic order is undecided, since the lowest states are too close to rank with confidence. DFT often gives a metal weak moments that the real one lacks, so this one's may not be real."]}, "run_times": {"this_property": ["Our DFT code, r²SCAN single point with density of states (10 atoms, 363 k-points, 1,444-point k-mesh for the density of states, spin-polarised): 50 s on 16 vCPUs (AMD EPYC)."]}}